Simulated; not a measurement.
{"formula": "CsCuVCl6", "space_group": "C2", "property": "magnetocrystalline anisotropy and orbital moments", "method": {"name": "r²SCAN with spin–orbit coupling, in the projected form, by second variation, without the spins' canting", "program": "dft", "known_error": "Our tests hardly cover such a crystal, and so don't give its error. r²SCAN has no unique form for spins that can tilt. On 60 random magnets with small cells, in the DFT code but with older PAW data and coarser k-meshes, the spin–orbit part in its multicollinear form, which we trust less, differed from the projected form's by a median of 21%, and had the other sign for 6."}, "notes": ["These values belong to the calculated collinear order, which may well not be the real one, and another order would have others.", "An element's sites are numbered as they come in the structure.", "The remaining notes are on the crystal's structure and ground state.", "r²SCAN binds monovalent Cu in halides too weakly against divalent Cu and the metal, by 0.3 to 0.5 eV for each Cu atom in our tests against measurement. So it makes the real CuCl, CuBr and CuI unstable, and halides with less Cu too stable.", "r²SCAN+U+rVV10 can choose the wrong magnetic order, or give one to a crystal that really has none.", "With a U, an order of the d orbitals can distort a crystal far more than it really does."], "caution": "Some of these results are doubtful; see the notes after them.", "values": {"anisotropy_constant_MJ_per_m3": 0.016, "anisotropy_energy_meV_per_magnetic_atom": 0.013, "easy_axis": "[0.72 0 1]", "hard_axis": "[1 0 −0.47]", "direction_is_clear_of_the_known_error": false, "orbital_moments_μB": {"spins along [0.72 0 1]": {"Cu": 0.025, "V": -0.036}, "spins along b": {"Cu": 0.024, "V": -0.032}}}, "structure": {"cell": {"a": 6.557, "b": 10.383, "c": 7.722, "beta": 94.58}, "sites": [["Cs", "2a", 0, 0, 0], ["Cu", "2b", 0, 0.7063, 0.5], ["V", "2b", 0, 0.3609, 0.5], ["Cl", "4c", 0.1254, 0.5434, 0.6781], ["Cl", "4c", 0.1633, 0.2264, 0.7035], ["Cl", "4c", 0.1913, 0.8582, 0.6545]], "relaxed_in": "r²SCAN+U+rVV10 (U = 1 eV on V)", "starting_structure": "a calculated one from the Alexandria database"}, "ground_state": {"method": "r²SCAN+U+rVV10", "program": "dft", "energy_above_hull_meV_per_atom": 50, "magnetic_order": "ferrimagnetic", "kind_of_order_is_decided_in_this_method": false}, "notes_on_the_results": {"notes": ["In the calculated order, spins are opposed in all of the Cu–V pairs at 3.59 Å and in all at 3.65 Å. The real crystal's pattern can be another.", "These values may be far off, even in sign, since it is an insulator whose Cu has 5 of one spin's d orbitals, and 4 of the other's, over 80% full.", "Spin–orbit coupling is added to the collinear state by second variation. In r²SCAN the spin moments within atomic spheres are Cu −0.57, V 1.67, Cl1 −0.08, Cl3 −0.07 μB. This calculation leaves out the U, so its moments and gap differ from the ground state's. The magnetic atoms are taken to be those of Cu and V. Without spin–orbit coupling, and on a rough k-mesh, the gap is about 0.7 eV.", "The easiest direction comes out as [0.72 0 1]. Spins along b cost 0.0130 meV per magnetic atom more, and along [1 0 −0.47], the hardest, 0.1335. The barrier between the first two is K = 0.0159 MJ/m³. K is less than semilocal functionals usually miss by in an insulator, so which direction is easier isn't settled.", "In meV per magnetic atom, the energy along b less that along [0.72 0 1] is made of +0.0119 from spin–orbit coupling in second variation and +0.0010 from the dipolar fields between the atoms (without a sample's shape). Half the change in each element's spin–orbit energy is Cs +0.0005, Cu −0.0012, V +0.0075, Cl +0.0051. That splits what two elements cause together equally between them, and would add up to the first part if second order were exact.", "Orbital moments are means over a site's atoms, projected on orthogonalised (Löwdin) atomic orbitals, in second variation, and positive where parallel to the atom's spin.", "The dipolar part is summed over the spin density of the run without spin–orbit coupling. It leaves out each atom's field on itself, taking an atom to be all the points that lie nearest to it. With touching spheres as the atoms, it would be +0.0009 meV per magnetic atom, in place of +0.0010.", "In its projected form, r²SCAN sees the spin density only along the direction that is being tested, so a tilt of the spins away from that direction has no exchange field. Symmetry lets the spins cant when they lie along some of these directions. The projected form leaves out the energy of that canting, which can exceed the whole anisotropy, and reverse its sign. Second variation in the multicollinear form, which includes canting but can also give an ion a false anisotropy, above all one of spin ½, would make the whole energy along b less that along [0.72 0 1] −0.0115 meV per magnetic atom, in place of +0.0130, and [0.01 1 0.01] the easiest direction.", "The finest k-mesh has 512 points, with a smearing of 0.05 eV. The directions are compared by their free energies at that smearing. The PAW data and the cutoff, of 495 eV, are the defaults of the DFT code.", "The anisotropy is for 0 K, and includes the dipolar energy. We haven't tested the orbital moments against measurements. The anisotropy belongs to the distorted crystal, and can be quite different in space group P312, with which the relaxation began.", "The remaining notes are on the crystal's structure and ground state.", "The crystal's relaxation began in space group P312 with 9 atoms in the primitive cell, and didn't keep that symmetry.", "The magnetic order is undecided, since the lowest states are too close to rank with confidence.", "The crystal has moments on Cu, which has no U, and in our tests on such compounds the gap in r²SCAN+U+rVV10 was typically a third of HSE06's."]}, "run_times": {"this_property": ["r²SCAN single point (9 atoms, 64 k-points, spin-polarised): 55 s on 4 vCPUs (Intel Xeon).", "NumPy and SciPy, dipolar sum over the spin density: 8 s on 4 vCPUs (Intel Xeon).", "r²SCAN single point with force-theorem magnetic anisotropy, continued from the converged state, 3 runs (9 atoms, 64 k-points, spin-polarised): from 82 s to 5.0 min (512-point k-mesh for the non-self-consistent bands) on 4 vCPUs (Intel Xeon), summing to 11 min.", "Together these used 49 vCPU-minutes."]}}